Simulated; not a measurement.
{"formula": "BaBiO2(NO3)", "space_group": "Cm", "property": "band gap under pressure", "method": {"name": "r²SCAN, from cells of slightly less and more volume with the shape and atoms relaxed, at 0 K", "program": "dft", "known_error": "In our tests of r²SCAN on nine mostly stiff crystals without moments, the gap's dE/d ln V was on average 1.0 eV from the measured one and its dE/dP 7 meV per GPa, though a soft crystal's error per GPa can be many times that."}, "notes": ["The slopes leave out spin–orbit coupling, which can change them."], "caution": "Some of these results are doubtful; see the notes after them.", "values": {"gap_slope_with_pressure_meV_per_GPa": -92.9, "gap_slope_with_log_volume_eV": 3.48, "least_direct_gap_slope_with_log_volume_eV": 3.32, "hydrostatic_bulk_modulus_GPa": 37.5}, "structure": {"cell": {"a": 5.741, "b": 15.435, "c": 6.007, "beta": 89.42}, "sites": [["Ba", "4b", 0, 0.1521, 0], ["Bi", "4b", 0.0066, 0.3138, 0.4985], ["N", "2a", 0.0237, 0, 0.5332], ["N", "2a", 0.5406, 0, 0.0296], ["O", "2a", -0.0719, 0, 0.7236], ["O", "2a", 0.7212, 0, 0.1454], ["O", "4b", 0.071, 0.0705, 0.4418], ["O", "4b", 0.2577, 0.2503, 0.7216], ["O", "4b", 0.2558, 0.2486, 0.2758], ["O", "4b", 0.4527, 0.0707, -0.0281]], "relaxed_in": "r²SCAN", "starting_structure": "a calculated one from the Materials Project"}, "ground_state": {"method": "r²SCAN", "program": "dft", "energy_above_hull_meV_per_atom": 0, "band_gap_eV": 2.46, "band_gap_with_spin_orbit_eV": 2.48, "magnetic_order": "none"}, "notes_on_the_results": {"notes": ["With 2% less and more volume (steps of 0.02 in ln V), and the shape and atoms relaxed, the pressure changes by +0.78 and −0.72 GPa, which is a bulk modulus of 37.5 GPa. Each 1% of volume changes a by 0.22%, b by 0.51% and c by 0.27%, and the angles too.", "The r²SCAN gap changes by −70 meV when squeezed and by +69 meV when stretched, so dE/d ln V is 3.48 eV and dE/dP is −92.9 meV per GPa.", "The least direct gap changes by −66 meV when squeezed and by +67 meV when stretched, so its dE/d ln V is 3.32 eV and its dE/dP is −88.7 meV per GPa.", "Its elastic constants didn't settle whether the structure is mechanically stable, and these results are for it with its symmetry kept.", "The remaining notes are on the crystal's structure and ground state.", "The crystal's relaxation moved far from the starting structure.", "Without spin–orbit coupling, a wide gap in r²SCAN of an oxide of Bi is typically within about 10% of the measured edge of absorption."]}, "run_times": {"this_property": ["r²SCAN relaxation in a fixed cell, 7 runs (16 atoms, 160 k-points): from 21 s (3 steps) to 44 s (6 steps) on 16 vCPUs (AMD EPYC), summing to 3.8 min.", "r²SCAN single point with band energies, 3 runs (16 atoms, 36 k-points, bands at 47 k-points): 10 to 14 s each on 16 vCPUs, summing to 35 s.", "Together these used 70 vCPU-minutes."]}}